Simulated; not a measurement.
{"formula": "TaPtZn", "space_group": "P-62m", "property": "optical response and colour of a metal", "method": {"name": "r²SCAN", "program": "dft", "known_error": "In our tests on 21 metals, its reflectance near 633 nm missed the measured one by 4 percentage points in the median, but by 19 to 28 in copper, TiN and AuAl₂, and in an earlier test by 38 in VN."}, "notes": ["The spectrum is that of independent particles, without local fields or spin–orbit coupling. The free electrons' damping isn't calculated, but taken as 0.1 eV. The transitions between bands are smeared by 0.1 eV, and their lifetimes, which would smooth peaks and dips, are left out.", "A reflectance is a flat surface's at normal incidence, and the colour is that of its mirror reflection in daylight. They and ε are means over polarisations. The film is free-standing and has that mean ε, and the sunlight is AM1.5G. The sphere is far smaller than the wavelength, and a value for a range is a mean over photon energy.", "The lowest plasmon is taken as the first energy at which ε₁ rises through zero with an ε₂ under 2, or under 5 if that zero is sharp. The strongest peak of energy loss can lie far higher. Over 8 eV ε₁ often grazes zero, so the plasmon can be many eV wide, and another zero could have counted. Its energy hasn't been tested against measurement."], "values": {"unscreened_plasma_energy_of_free_electrons_eV": 3.48, "least_unscreened_plasma_energy_over_polarisations_eV": 1.85, "polarisation_of_plasmon_and_onset": "along c", "lowest_plasmon_eV": 15.32, "interband_onset_eV": null, "reflectance_percent": {"450 nm": 57, "550 nm": 56, "633 nm": 55, "650 nm": 55}, "permittivity_at_633_nm": {"ε1": 8.8, "ε2": 26}, "interband_ε2": {"0.5 eV": 31, "0.75 eV": 24, "1 eV": 33, "1.25 eV": 34, "1.5 eV": 28, "2 eV": 26, "3 eV": 16, "5 eV": 9.6}, "colour_CIELAB": {"L*": 79, "a*": -1, "b*": -1, "C*": 1}, "sunlight_absorbed_by_an_opaque_piece_percent": 43, "daylight_through_a_10_nm_film_percent": 16, "width_of_hyperbolic_range_eV": 0.0, "absorption_of_a_small_sphere_in_water_um2_per_um3": {"400 to 700 nm": 11, "700 to 1350 nm": 3.7}, "mean_interband_ε2_from_800_to_2500_nm": 30}, "structure": {"cell": {"a": 7.531, "c": 2.822}, "sites": [["Ta", "3f", 0.3633, 0, 0], ["Pt", "1a", 0, 0, 0], ["Pt", "2d", "1/3", "2/3", 0.5], ["Zn", "3g", 0.7011, 0, 0.5]], "relaxed_in": "r²SCAN", "starting_structure": "a calculated one from the Alexandria database"}, "ground_state": {"method": "r²SCAN", "program": "dft", "energy_above_hull_meV_per_atom": 14, "magnetic_order": "none"}, "notes_on_the_results": {"notes": ["The free electrons' plasma energy is 3.48 eV (1.9 across c and 5.4 along c). The plasmon is given for light polarised along c, where the crystal conducts best. That polarisation's ε₁ first rises through zero at 0.89 eV, but with an ε₂ of 34 that is too damped to count as a plasmon. The lowest zero that is sharp, or has little loss, is the plasmon at 15.32 eV.", "Up to 8 eV, the mean ε₂ of the transitions between bands has local peaks of 36 at 1.2 eV and 14 at 6.0 eV. For light polarised along c, the ε₂ of the transitions between bands is already over 1 at 0.3 eV, the lowest energy that is looked at, so no onset is given. A clear window, in which it stays under 1 just above the plasmon, is looked for only where the plasmon lies under 5 eV.", "The absorption of a small sphere of it in water has no strong, clear peak between 0.5 and 5 eV, but rises to 39 μm² per μm³ by 5 eV. The sphere's plasmon needs ε₁ near −3.5 and a small ε₂.", "From 4.75 eV to 5.99 eV, ε₁ is negative for one polarisation and positive for another, and that is the widest of several such stretches. But to count as hyperbolic it has to be larger in size than ε₂ in both, and no such range is 0.05 eV wide. Within that stretch it comes nearest at 5.12 eV, where ε is 4.0 + 7.7i across c and −5.2 + 10i along c."]}, "run_times": {"this_property": ["r²SCAN single point with independent-particle optics (9 atoms, 540 k-points, 140 bands, k·p interpolation between the k-points): 1.8 min on 4 vCPUs (AMD EPYC)."]}}